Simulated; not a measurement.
{"formula": "AlTaO4", "space_group": "I4_1md", "property": "point defect", "of": {"defect": "O vacancy", "site": ["O", "8b", 0, 0.1997, 0.2486]}, "method": {"name": "r²SCAN supercell at one k-point, searched from several starting structures in PBEsol, corrected for its size, and set against HSE06's band edges", "program": "VASP 6.6.1, with our DFT code for the band edges and the permittivity, and pydefect 0.10.1 for the correction", "known_error": "Seven anion vacancies' levels were 0.6 eV from measured ones on average; formation energies were 0.5 eV off for Schottky and Frenkel pairs, nearly all in halides, and a like calculation of neutral oxygen vacancies was 0.8 eV off."}, "notes": ["In such a compound of Ta, HSE06's gap may be too wide as well as too narrow, and the levels' depths err with it. The edges' error also passes into the formation energies of charged states, and of those with a shallow or localised carrier.", "The remaining notes are on the crystal's structure and ground state.", "In a wide-gap oxide of Ti, V, Nb, Ta, Mo or W, the gap in r²SCAN is typically 0 to 15% below the measured edge of absorption, by our tests."], "caution": "Some of these results are doubtful; see the notes after them.", "values": {"host_band_gap_eV": 4.28, "stable_charges": [2, 1, 0], "further_charges_may_be_stable": true, "transition_levels": [{"charges": "+2/+1", "above_valence_band_eV": 3.36, "below_conduction_band_eV": 0.91}, {"charges": "+1/0", "above_valence_band_eV": 3.94, "below_conduction_band_eV": 0.33}], "formation_energy_with_fermi_level_at_valence_band_top_eV": {"+2": -4.45, "+1": -1.08, "0": 2.86}, "formation_energy_with_fermi_level_in_mid_gap_eV": -0.17, "growth_for_these_energies": {"favours_the_defect": "most", "chemical_potentials_from_elements_at_0_K_eV": {"O": -4.23}, "in_equilibrium_with": ["the phases into which the crystal would decompose, in its place", "solid Al₂O₃ from the Materials Project", "solid Ta₂O₅ (structure by analogy)", "solid Al₂Ta₆O₁₁ from our own calculations"]}, "opposite_growth": {"chemical_potentials_from_elements_at_0_K_eV": {"O": -1.1}, "in_equilibrium_with": ["the phases into which the crystal would decompose, in its place", "O₂ gas at 1000 K and 1 bar"], "adds_to_formation_energy_eV": 3.13}, "unpaired_electrons": {"+2": 0, "+1": 1, "0": 0}, "capture_of_a_carrier": {"charge_before": 1, "captures": "hole", "zero_phonon_line_eV": 3.36, "relaxation_energy_eV": 1.21, "mean_phonon_energy_meV": 66, "huang_rhys_factor": 18.4, "classical_barrier_to_nonradiative_capture_eV": 0.95, "emission_peak_if_radiative_eV": 2.15, "emission_width_at_300_K_eV": 0.72}}, "structure": {"cell": {"a": 6.468, "c": 5.914}, "sites": [["Al", "4a", 0, 0, 0], ["Ta", "4a", 0, 0, 0.4895], ["O", "8b", 0, 0.1941, 0.7623], ["O", "8b", 0, 0.1997, 0.2486]], "relaxed_in": "r²SCAN", "starting_structure": "a calculated one from the Alexandria database"}, "ground_state": {"method": "r²SCAN", "program": "our DFT code", "energy_above_hull_meV_per_atom": 42, "magnetic_order": "none"}, "notes_on_the_results": {"notes": ["Charges from +2 to 0 were calculated, in a supercell of 96 atoms whose images lie 10.9 Å apart. There, at one mean-value k-point, away from Γ, VASP relaxed seven defect structures with PBEsol, and then, with r²SCAN, the best at each charge that the defect held. A relaxation stops, often at its first step in the second functional, once it is predicted to gain under 4 meV more in the first or 8 meV in the second, and that gain is counted. One that runs out of steps may have up to 50 meV left. The size correction (after Kumagai and Oba) uses a static permittivity of 18 to 35 by axis. Of two sites it is on the one that is lowest at a charge of +2, by 0.27 eV in PBEsol. Its other charges were started only there, and on another site its levels may differ.", "Aligned by the mean electrostatic potential, HSE06's valence-band top lies 0.77 eV below r²SCAN's, and its conduction-band bottom 0.31 eV above r²SCAN's, whose gap is 3.19 eV with the supercell's settings. These values leave out spin–orbit coupling, which narrows the ground state's gap by 0.03 eV. Unless it is said below, a deep level stays put while those edges move, so its depth changes by that edge's shift.", "At a charge of +2, its nearest Ta (at first 1.92 Å away) moves about 0.4 Å outwards, and its 2 nearest Al (at first 1.95 Å away) move about 0.25 Å outwards. At a charge of +1, with one unpaired electron and 70% of the atoms' spin on one Ta, its nearest Ta (at first 1.92 Å away) moves about 0.25 Å outwards, and its 2 nearest Al (at first 1.95 Å away) move about 0.2 Å outwards. At a charge of 0, its nearest Ta (at first 1.92 Å away) moves about 0.2 Å inwards, and its 2 nearest Al (at first 1.95 Å away) move about 0.05 Å outwards.", "These energies put the crystal 14 meV per atom above its competing phases of other formulas, which is within the functional's error, so it is taken as level with them, which narrows the chemical potentials' range or fixes them.", "At a charge of +1 the defect can capture a hole from the valence-band top, which frees 3.36 eV. The atoms then move, by 3.1 amu^½ Å in mass-weighted distance, and give 1.21 eV to phonons, so the emission peaks at 2.15 eV. Of that relaxation, 0.40 eV is the correction for the cell's size, mostly for the ions' polarisation beyond it. The motion and its forces are only those within the cell. By the forces that set off that motion, the phonons' mean energy is 66 meV, and so the Huang–Rhys factor is 18. That makes the band 0.67 eV wide at half its height in the cold, and 0.72 eV at 300 K. The two states' parabolas cross 0.95 eV up, which is the classical barrier to capture without light. Any error in HSE06's gap passes into these energies. Stiff modes rule the phonons' mean energy, so the Huang–Rhys factor is a lower bound. The hole is taken from its band's edge, though by this method it first traps itself in this crystal, by 0.43 eV, which would lower the zero-phonon line by as much. In our tests in GaN, this method's emission peaks were 0.15 to 0.9 eV too low.", "No run was made at a negative charge, since the search stops where PBEsol shows no level of the defect's own for more electrons, so such a state isn't ruled out.", "O₂ is taken as no richer than at 1000 K and 1 bar, and all else is at 0 K. With the Fermi level less than 2.22 eV above the valence-band top its energy is below zero, so it would form until it had pushed the Fermi level back.", "The remaining notes are on the crystal's structure and ground state.", "The crystal lies 42 meV per atom above another structure of this formula, a measured one (COD 9004254) in space group Pbcn."]}, "run_times": {"this_property": ["Our DFT code, r²SCAN single point (12 atoms, 72 k-points): 15 s on 4 vCPUs (Intel Xeon).", "Our DFT code, HSE06 single point (12 atoms, 45 k-points): 11 s on 16 vCPUs (AMD EPYC).", "Our DFT code, r²SCAN single point with band energies (12 atoms, 192 k-points, bands at 4 k-points): 7 s on 4 vCPUs (Intel Xeon).", "Our DFT code, r²SCAN DFPT Γ-point phonons, permittivity and Born charges with their ground state (12 atoms, 72 k-points, further k-points of its own for the field's response): 22 s on 16 vCPUs (AMD EPYC).", "pydefect, finite-size charge corrections, 9 runs: 2 to 3 s each on 4 vCPUs (AMD EPYC), summing to 22 s.", "Its runs, timed or not, include those on the perfect crystal, and any on an element, but not those behind its hull of competing phases."]}}